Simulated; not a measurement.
{"formula": "NpI5", "space_group": "P-1", "property": "orbital make-up of the electronic states", "method": {"name": "r²SCAN+rVV10, with Löwdin's projections of the states", "program": "our DFT code", "known_error": "In our tests on 61 crystals, our DFT code and VASP agreed within 0.05 eV on a centre and 1 point on a share nine times in ten, but another choice of orbitals often changes a share by 10 to 60% of itself, and typically moves a centre by 0.1 eV, or by 0.3 for an early metal's d and 0.7 for a metal's p."}, "notes": ["Our DFT code projects the states on free atoms' orbitals, made orthogonal by Löwdin's method, and our own script averages over energy, so counts and shares are approximate.", "A shell's centre is the mean energy of the middle 80% of its filled states, over all its element's atoms, and its marks are the means around their 10% and 90% points. Its count includes its share of the bonds, so a formally empty shell has one too.", "Energies are from the valence-band top, and states are counted down to −12 eV, or −17 for Np 6d and I 5p. A shell may have gaps between its marks, so its centre is a mean and needn't be a level. Weight in a distant band can pull a mark far out, and the centre too.", "In reality the 5f states of Np are much changed by spin–orbit coupling and by correlation, which are left out, so their figures are only a rough guide.", "The shares of the highest filled and the lowest empty state are means over any states that are degenerate with them. Those within 0.3 eV can differ, since a flatter band nearby can outweigh that state.", "The rest of the states lies in shells that aren't named, such as most elements' outer s, or in no orbital, as between the atoms. Most metals' empty p shells aren't projected on, so their neighbours' counts and shares take in part of that weight.", "The d shell of Np is wide enough to take in part of the neighbours' states, so its weight in the filled states can be too high.", "These states are calculated without spin–orbit coupling, which would split I 5p, and could mix or swap the make-up of the band edges.", "The remaining notes are on the crystal's structure and ground state.", "A partly filled 5f shell has several states in r²SCAN, and a calculation can end in one that is up to 0.1 eV per atom above the lowest, with another gap and another ranking of the magnetic orders. An order of the 5f electrons can distort a crystal far more here than it really does: in our tests it strained a cubic one by 3.5%.", "The ground state's moments on neptunium are the spins alone, without the orbital moments that spin–orbit coupling brings. The real moments on neptunium, and their order, may be quite different, or they may vanish.", "r²SCAN puts the filled 5f levels of neptunium too high and the empty ones too low, so the real gap may be much wider than r²SCAN's, as it was by 1.5 to 2 eV in our tests of three dioxides.", "The ground state's band edges weren't searched for again with spin–orbit coupling, so its gap with that may be too wide. The ground state's two gaps alone don't show whether spin–orbit coupling has inverted the bands.", "With spin–orbit coupling a gap in r²SCAN+rVV10 is usually too narrow, unless the bands are inverted, so it needn't be nearer the real one than the gap without.", "r²SCAN+rVV10 can choose the wrong magnetic order, or give one to a crystal that really has none."], "structure": {"cell": {"a": 7.884, "b": 8.002, "c": 9.459, "alpha": 106.24, "beta": 94.18, "gamma": 108.51}, "sites": [["Np", "2i", 0.0577, 0.4409, 0.2369], ["I", "2i", 0.1479, 0.3565, 0.5372], ["I", "2i", 0.1516, 0.3669, 0.9184], ["I", "2i", 0.2692, 0.1777, 0.2117], ["I", "2i", 0.2705, 0.8942, 0.8541], ["I", "2i", 0.3829, 0.7679, 0.3375]], "relaxed_in": "r²SCAN+rVV10", "starting_structure": "a guess, made by putting other elements into a structure that a learned potential had relaxed, and scaling its cell"}, "values": {"filled_shells": {"Np 6d": {"electrons_per_atom": 2.4, "centre_eV": null, "lower_mark_eV": null, "upper_mark_eV": -1.0}, "Np 5f": {"electrons_per_atom": 4.0, "centre_eV": -1.13, "lower_mark_eV": -1.9, "upper_mark_eV": -0.4}, "I 5p": {"electrons_per_atom": 5.1, "centre_eV": -1.72, "lower_mark_eV": -3.3, "upper_mark_eV": -0.5}}, "shares_within_0.3_eV_of_the_valence_band_top_percent": {"I 5p": 79, "Np 5f": 17, "Np 6d": 3, "the rest": 2}, "shares_within_0.3_eV_of_the_conduction_band_bottom_percent": {"I 5p": 75, "Np 5f": 18, "Np 6d": 4, "the rest": 2}, "shares_of_the_highest_filled_state_percent": {"I 5p": 73, "Np 5f": 25, "Np 6d": 1, "the rest": 1}, "shares_of_the_lowest_empty_state_percent": {"I 5p": 69, "Np 5f": 21, "Np 6d": 7, "the rest": 3}}, "ground_state": {"method": "r²SCAN+rVV10", "program": "our DFT code", "energy_above_hull_meV_per_atom": 127, "magnetic_order": "antiferromagnetic"}, "notes_on_the_results": {"notes": ["Part of Np 6d lies far down, among the s bands, which pull its lower mark down to −11.9 eV, and can pull its centre too, which comes out at −3.44 eV, so neither is given as a value.", "The remaining notes are on the crystal's structure and ground state.", "The crystal's relaxation began in space group C2/c with 12 atoms in the primitive cell, and didn't keep that symmetry."]}, "run_times": {"this_property": ["Our DFT code, r²SCAN+rVV10 single point with density of states (24 atoms, 36 k-points, 192-point k-mesh for the density of states, spin-polarised): 28 min on 16 vCPUs (AMD EPYC)."]}}